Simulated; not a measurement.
{"formula": "MoP4O12", "space_group": "P-1", "property": "Bader charges", "method": {"name": "r²SCAN+U (U = 2.7 eV on Mo), with Bader's analysis of the density", "program": "our DFT code", "known_error": "In our tests on over 100 crystals, our DFT code's and VASP's mean charges of an element differed by 0.01 e in the median, and by about 0.3 e at most, in perchlorates, where our DFT code's match a calculation with all the electrons."}, "notes": ["Sites are numbered by element in the order of the structure's list, and are given only where an element's atoms differ by 0.05 e or more.", "A Bader charge is not an oxidation state: in a salt it's usually smaller, and in an alloy it also counts how the atoms share the space.", "Our own script averages the atoms' charges, and gives any maximum of the density on a bond between two like atoms of a non-metal or metalloid to those atoms.", "The remaining notes are on the crystal's structure and ground state.", "The gap in r²SCAN+U may be too narrow, but a U on Mo or W can also open a gap in a crystal that is really a metal.", "r²SCAN+U can choose the wrong magnetic order, or give one to a crystal that really has none.", "With a U, an order of the d orbitals can distort a crystal far more than it really does."], "structure": {"cell": {"a": 7.295, "b": 7.393, "c": 9.691, "alpha": 107.51, "beta": 99.79, "gamma": 111.21}, "sites": [["Mo", "2i", 0.0571, 0.3028, 0.2497], ["P", "2i", 0.2615, 0.7868, 0.5242], ["P", "2i", 0.2639, 0.2342, 0.9707], ["P", "2i", 0.2799, 0.0045, 0.3145], ["P", "2i", 0.3105, 0.534, 0.8154], ["O", "2i", 0.0956, 0.7378, 0.598], ["O", "2i", 0.1362, 0.5955, 0.8315], ["O", "2i", 0.1517, 0.0007, 0.9033], ["O", "2i", 0.1704, 0.8227, 0.1702], ["O", "2i", 0.2092, 0.3521, 0.1014], ["O", "2i", 0.242, 0.1999, 0.3397], ["O", "2i", 0.2451, 0.9586, 0.4626], ["O", "2i", 0.2487, 0.3169, 0.8401], ["O", "2i", 0.2603, 0.6089, 0.3998], ["O", "2i", 0.3676, 0.5133, 0.6769], ["O", "2i", 0.4753, 0.9169, 0.6546], ["O", "2i", 0.4961, 0.702, 0.9707]], "relaxed_in": "r²SCAN+U (U = 2.7 eV on Mo)", "starting_structure": "a calculated one from the Alexandria database"}, "values": {"mean_charges_e": {"Mo": 2.59, "P": 3.89, "O": -1.51}, "charges_of_unlike_sites_e": {"P1": 3.91, "P2": 3.92, "P3": 3.86, "P4": 3.86, "O1": -1.48, "O2": -1.44, "O3": -1.5, "O4": -1.5, "O5": -1.44, "O6": -1.42, "O7": -1.59, "O8": -1.6, "O9": -1.47, "O10": -1.49, "O11": -1.6, "O12": -1.6}, "mean_basin_volumes_Å3": {"Mo": 10.5, "P": 2.9, "O": 16.1}}, "ground_state": {"method": "r²SCAN+U", "program": "our DFT code", "energy_above_hull_meV_per_atom": 17, "magnetic_order": "antiferromagnetic"}, "notes_on_the_results": {"notes": ["The basins leave out 3% of the cell, where the density is under 0.001 electrons per bohr³.", "The remaining notes are on the crystal's structure and ground state.", "The crystal's relaxation began in space group C2/c with 34 atoms in the primitive cell, and didn't keep that symmetry.", "Another structure of this formula, one from the Materials Project in space group C2/c, lies 6 meV per atom below the crystal."]}, "run_times": {"this_property": ["Our DFT code, r²SCAN+U single point with Bader charges (34 atoms, 100 k-points, spin-polarised): 3.2 min on 16 vCPUs (AMD EPYC)."]}}